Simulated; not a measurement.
{"material": "amorphous SiO₂/largely crystalline HfO₂ with an oxide layer of 50% Nd and 50% P", "family": "dipole layers between amorphous silica and largely crystalline hafnia", "design": {"dopant": "Nd", "codopant": "P", "share": 50}, "added_cations_1e14_per_cm2": {"Nd": 3.63, "P": 3.63}, "method": "Learned potentials made this structure. NEP89 quenched the two films, and PET-MAD relaxed them, and then, with every mass set to 25 u, melted the middle of the stack at 5000 K, held it at 3200 K for 4.5 ps, cooled it to 1400 K in 9 ps and then to 100 K, and relaxed it. r²SCAN in our DFT code at 500 eV (PAW, Γ point, dipole correction) then relaxed it for up to 12 steps, towards 0.12 eV/Å. Atoms tagged 0 stayed where the potentials put them, and those tagged 2 moved as one body. The undoped stacks' and crystalline oxides' values were calculated beforehand in our DFT code, with the same PAW files. A threshold shift is the vacuum step of a blank, which is the same stack with a layer of HfO₂, less this stack's. The learned potential is poor for open 4f shells, so it melted La in place of Nd, and only the DFT relaxation tells the two apart. There Nd is trivalent, with its 4f electrons held in the core, so their levels are left out of the gap. In trials with P alone, no chain of bonds joined the silica to the hafnia in 3 of 16 cells. The shift of such a cell is that of two separate faces with the oxide between them, and not of a bonded gate stack.", "check_against_measurements": "This method missed its check: for six elements, differences between mean shifts were 0.32 V off, where 0.25 was allowed and predicting no change gives 0.44. That supports a large change's direction, and not its size. The other quantities are unchecked. No measured shift was compared for Nd. No measured shift was compared for P.", "limits": "There is no silicon channel, gate metal or fixed charge, and the layer was put at the interface by hand. The potentials have no explicit long-range electrostatics. PET-MAD's energies favour large dipoles more than r²SCAN's do, so it probably exaggerates differences between layers. The slab's free faces can set its gap. The melt's height is fixed by an assumed volume for each oxide, which the added thickness mostly repeats.", "note": "This is one small glass. Its step scatters from glass to glass by 0.6 to 1.2 V, depending on the layer, so only the mean of many is a prediction. A state's shares are as our DFT code divides it among the atoms, and another division would give other shares.", "caution": "Some of these results are doubtful; see the notes after them.", "zero_of_the_shifts": "The blank only adds HfO₂ to HfO₂, which should shift nothing, yet its vacuum step lies 0.26 ± 0.05 V from that of the stack with no layer, for an unknown cause. So the zero of these shifts is unsure by about that much, and those from the blank were mostly more negative than the measured ones.", "threshold_shift_of_all_cells_V": {"mean": -0.519, "standard_error": 0.081, "cells": 128, "mean_from_the_stack_with_no_layer": -0.254}, "r2SCAN": {"vacuum_step_hafnia_less_silica_eV": -1.111, "slab_gap_eV": 4.205, "highest_filled_state_shares": {"O": 0.95, "Si": 0.0, "Hf": 0.04, "Nd": 0.0, "P": 0.0}, "lowest_empty_state_shares": {"O": 0.39, "Si": 0.0, "Hf": 0.6, "Nd": 0.0, "P": 0.0}, "threshold_shift_V": -0.812, "largest_force_left_eV_per_angstrom": 0.755, "dopants": {"Nd": {"effective_coordination_number": 6.46, "oxygen_bond_angstrom": 2.437, "share_of_its_oxygens_on_Si": 0.08, "share_of_its_oxygens_on_Hf": 0.71}, "P": {"effective_coordination_number": 3.95, "oxygen_bond_angstrom": 1.539, "share_of_its_oxygens_on_Si": 0.06, "share_of_its_oxygens_on_Hf": 0.62}}, "Si_O_Si_bridges": 47, "oxygens_on_one_Si": 2, "O_O_bonds": 0}, "structure_from_the_learned_potentials": {"cell_angstrom": [10.5, 10.5, 30.0], "elements": "O O O O O Si O Si O O O O Si O Si O Si O Si O O O O Si O Si Si Si O Si O O O Si O Si Si O Si Si O O Si O O Si O Si O O O O O O O Si Si O O O O Si O O O O O O Si O O Si O O O O Hf O Hf Hf Hf Hf O O O O O O O Hf O O O O O O Hf O Hf Hf O O O O O O Hf O O O O Hf O Hf O O O Hf O Hf O O O O Hf O O O O O Hf Hf Hf O O Hf Hf O O Hf O Hf Hf Hf O O Nd P Nd P O Nd O O O O O Nd O O P O O O O O O P", "tags": "111010001010100110011111111010010001111111010010001100111010000001000010112111222221212221211121221211112122112121212222221122122212111112112112111111111111111111111111", "positions_angstrom": [[3.773, 2.028, 10.094], [2.597, 7.713, 9.973], [5.958, 5.535, 11.568], [7.817, 4.798, 8.058], [0.237, 4.304, 12.176], [1.522, 1.25, 6.308], [5.402, 3.393, 7.802], [4.64, 0.647, 6.439], [6.093, 10.115, 13.096], [2.52, 8.545, 5.488], [4.157, 4.709, 9.824], [1.077, 5.396, 6.788], [4.336, 0.643, 9.461], [9.558, 6.74, 8.02], [8.636, 4.002, 6.902], [9.656, 0.846, 9.561], [3.213, 7.664, 11.483], [3.071, 0.876, 6.194], [10.462, 2.067, 8.661], [4.48, 8.626, 11.694], [2.178, 8.268, 12.541], [7.622, 6.7, 9.932], [3.922, 0.804, 12.425], [9.878, 5.532, 11.619], [9.976, 1.728, 11.959], [0.596, 8.362, 12.48], [4.974, 10.15, 11.963], [1.106, 8.886, 6.205], [8.4, 5.639, 12.337], [4.436, 5.568, 5.806], [0.708, 10.421, 5.745], [0.606, 2.93, 9.886], [4.964, 9.688, 5.805], [10.241, 6.297, 6.6], [1.336, 2.779, 5.702], [7.502, 9.327, 12.961], [4.476, 4.957, 11.386], [8.279, 10.213, 11.8], [3.511, 2.199, 11.705], [9.624, 0.348, 11.164], [3.474, 6.122, 11.881], [9.632, 5.169, 10.063], [2.011, 4.146, 6.334], [0.199, 9.659, 11.592], [1.316, 8.785, 7.832], [4.153, 4.334, 8.286], [1.976, 2.415, 12.086], [5.995, 3.208, 6.277], [0.04, 7.7, 5.822], [4.352, 5.691, 7.427], [0.005, 7.003, 11.827], [0.235, 8.333, 14.092], [7.597, 3.036, 6.171], [9.241, 5.176, 5.933], [3.018, 10.195, 9.411], [0.552, 2.854, 11.509], [7.23, 6.487, 11.499], [9.753, 3.099, 7.643], [7.147, 7.873, 12.273], [5.626, 4.54, 5.412], [3.855, 8.33, 7.726], [4.02, 8.399, 6.097], [4.667, 7.1, 5.361], [5.421, 1.825, 5.673], [1.115, 1.322, 7.853], [5.476, 0.109, 10.48], [2.792, 3.655, 7.688], [5.012, 0.698, 8.023], [2.661, 8.774, 8.749], [3.067, 4.83, 5.292], [4.301, 3.545, 12.155], [8.626, 5.834, 8.988], [6.881, 2.666, 18.918], [5.747, 4.897, 14.416], [2.214, 2.048, 24.706], [2.387, 3.112, 20.644], [3.684, 4.625, 20.51], [0.256, 7.22, 18.662], [7.464, 8.445, 24.279], [2.212, 5.859, 23.184], [0.464, 8.446, 24.282], [0.464, 3.195, 24.281], [7.464, 6.972, 22.891], [5.819, 0.39, 21.015], [0.463, 9.697, 22.697], [10.168, 2.012, 16.71], [0.464, 1.724, 22.892], [5.715, 7.3, 24.705], [0.464, 4.447, 22.699], [5.796, 1.867, 17.358], [9.212, 9.739, 24.653], [7.076, 8.297, 19.439], [4.114, 1.666, 18.675], [0.703, 4.693, 18.752], [9.213, 2.048, 24.705], [0.282, 2.037, 19.478], [3.964, 8.445, 24.282], [7.463, 1.723, 22.891], [8.811, 2.05, 18.46], [5.713, 5.859, 23.183], [7.636, 1.484, 16.776], [2.242, 0.624, 21.074], [5.514, 5.63, 20.919], [9.68, 5.76, 20.796], [2.213, 7.299, 24.708], [1.125, 0.015, 18.347], [5.712, 0.61, 23.181], [9.213, 7.298, 24.707], [9.554, 8.749, 20.671], [8.721, 0.104, 18.828], [3.961, 4.445, 22.7], [0.474, 7.38, 20.698], [7.463, 9.696, 22.696], [0.427, 3.862, 20.557], [3.962, 9.695, 22.698], [2.062, 5.821, 21.061], [2.211, 9.74, 24.656], [2.213, 0.61, 23.182], [0.464, 6.973, 22.892], [9.214, 0.61, 23.18], [5.713, 2.049, 24.706], [5.713, 4.491, 24.658], [8.357, 6.844, 17.042], [8.919, 3.39, 20.195], [7.463, 3.195, 24.282], [3.964, 1.723, 22.892], [1.708, 8.794, 20.109], [3.963, 6.972, 22.895], [7.461, 4.446, 22.698], [2.21, 4.49, 24.658], [7.673, 9.807, 20.489], [9.214, 5.859, 23.183], [9.255, 5.813, 18.525], [3.466, 4.453, 18.507], [4.608, 0.39, 16.267], [2.185, 5.466, 17.3], [4.105, 1.377, 20.596], [9.213, 4.488, 24.655], [9.17, 0.683, 21.175], [1.78, 8.65, 18.038], [5.714, 9.741, 24.655], [0.43, 0.022, 20.312], [6.982, 4.016, 20.526], [3.964, 3.194, 24.283], [9.443, 3.798, 14.851], [5.998, 5.289, 16.77], [7.876, 5.65, 15.15], [0.81, 8.072, 15.531], [8.07, 9.407, 16.753], [10.111, 3.453, 16.151], [1.092, 3.882, 16.241], [5.624, 6.856, 18.572], [9.148, 4.149, 17.236], [2.984, 6.995, 18.18], [2.183, 8.652, 15.86], [6.04, 10.392, 18.13], [3.739, 9.414, 18.154], [2.006, 2.054, 17.849], [5.591, 8.496, 16.666], [5.128, 3.116, 20.784], [4.914, 9.75, 17.246], [10.396, 8.81, 16.528], [0.827, 6.563, 15.86], [7.417, 5.411, 19.199], [4.88, 3.152, 16.068], [8.099, 9.056, 14.412], [3.613, 5.278, 15.831], [5.014, 4.658, 15.735]]}, "structure_after_r2SCAN": {"cell_angstrom": [10.5, 10.5, 30.0], "elements": "O O O O O Si O Si O O O O Si O Si O Si O Si O O O O Si O Si Si Si O Si O O O Si O Si Si O Si Si O O Si O O Si O Si O O O O O O O Si Si O O O O Si O O O O O O Si O O Si O O O O Hf O Hf Hf Hf Hf O O O O O O O Hf O O O O O O Hf O Hf Hf O O O O O O Hf O O O O Hf O Hf O O O Hf O Hf O O O O Hf O O O O O Hf Hf Hf O O Hf Hf O O Hf O Hf Hf Hf O O Nd P Nd P O Nd O O O O O Nd O O P O O O O O O P", "tags": "111010001010100110011111111010010001111111010010001100111010000001000010112111222221212221211121221211112122112121212222221122122212111112112112111111111111111111111111", "positions_angstrom": [[3.785, 2.05, 10.074], [2.58, 7.739, 9.992], [5.842, 5.7, 11.338], [7.817, 4.798, 8.058], [0.095, 4.283, 12.177], [1.522, 1.25, 6.308], [5.402, 3.393, 7.802], [4.64, 0.647, 6.439], [6.072, 10.228, 12.993], [2.52, 8.545, 5.488], [4.051, 4.681, 9.816], [1.077, 5.396, 6.788], [4.302, 0.652, 9.444], [9.558, 6.74, 8.02], [8.636, 4.002, 6.902], [9.576, 0.91, 9.489], [3.126, 7.65, 11.531], [3.071, 0.876, 6.194], [10.462, 2.067, 8.661], [4.361, 8.642, 11.78], [2.05, 8.205, 12.572], [7.604, 6.778, 9.816], [3.844, 0.844, 12.391], [9.748, 5.551, 11.684], [10.137, 1.64, 11.922], [0.498, 8.465, 12.325], [4.874, 10.165, 11.948], [1.106, 8.886, 6.205], [8.215, 5.706, 12.223], [4.436, 5.568, 5.806], [0.708, 10.421, 5.745], [0.612, 2.942, 9.867], [4.964, 9.688, 5.805], [10.241, 6.297, 6.6], [1.336, 2.779, 5.702], [7.454, 9.415, 12.821], [4.427, 4.995, 11.35], [8.337, 10.272, 11.755], [3.55, 2.277, 11.681], [9.665, 0.352, 11.045], [3.37, 6.094, 11.868], [9.598, 5.201, 10.1], [2.011, 4.146, 6.334], [0.208, 9.592, 11.199], [1.316, 8.785, 7.832], [4.153, 4.334, 8.286], [2.045, 2.654, 12.057], [5.995, 3.208, 6.277], [0.04, 7.7, 5.822], [4.352, 5.691, 7.427], [-0.165, 7.047, 11.953], [0.067, 9.075, 13.779], [7.597, 3.036, 6.171], [9.241, 5.176, 5.933], [2.978, 10.222, 9.372], [0.57, 2.895, 11.486], [7.138, 6.588, 11.354], [9.753, 3.099, 7.643], [7.089, 7.984, 12.125], [5.626, 4.54, 5.412], [3.855, 8.33, 7.726], [4.02, 8.399, 6.097], [4.667, 7.1, 5.361], [5.421, 1.825, 5.673], [1.115, 1.322, 7.853], [5.405, 0.056, 10.462], [2.792, 3.655, 7.688], [5.012, 0.698, 8.023], [2.661, 8.774, 8.749], [3.067, 4.83, 5.292], [4.443, 3.569, 12.122], [8.626, 5.834, 8.988], [6.497, 3.814, 18.516], [5.515, 6.146, 14.039], [1.792, 3.279, 24.227], [2.033, 4.344, 20.089], [3.251, 5.981, 19.891], [0.043, 8.365, 18.252], [7.042, 9.677, 23.8], [1.79, 7.09, 22.705], [0.041, 9.678, 23.803], [0.042, 4.426, 23.802], [7.042, 8.204, 22.412], [5.411, 1.67, 20.539], [0.041, 10.928, 22.218], [9.914, 3.21, 16.308], [0.042, 2.955, 22.412], [5.292, 8.532, 24.226], [0.042, 5.678, 22.22], [5.431, 3.088, 16.894], [8.789, 10.971, 24.174], [6.792, 9.592, 18.926], [3.722, 2.729, 18.184], [0.381, 5.849, 18.357], [8.79, 3.279, 24.226], [-0.116, 3.212, 19.066], [3.542, 9.676, 23.803], [7.04, 2.954, 22.412], [8.427, 3.294, 17.958], [5.291, 7.09, 22.704], [7.275, 2.864, 16.302], [1.828, 1.878, 20.607], [5.076, 6.891, 20.393], [9.276, 7.016, 20.36], [1.791, 8.53, 24.228], [0.896, 1.119, 17.936], [5.29, 1.841, 22.702], [8.791, 8.53, 24.228], [9.19, 10.018, 20.143], [8.405, 1.33, 18.344], [3.539, 5.676, 22.221], [0.072, 8.629, 20.286], [7.041, 10.927, 22.216], [0.072, 5.049, 20.148], [3.539, 10.926, 22.219], [1.602, 6.992, 20.622], [1.789, 10.972, 24.176], [1.79, 1.841, 22.703], [0.042, 8.204, 22.413], [8.791, 1.842, 22.701], [5.291, 3.281, 24.227], [5.29, 5.722, 24.178], [7.943, 8.026, 16.895], [8.562, 4.692, 19.664], [7.041, 4.426, 23.803], [3.541, 2.954, 22.413], [1.432, 9.97, 19.814], [3.541, 8.203, 22.416], [7.039, 5.677, 22.219], [1.788, 5.721, 24.179], [7.252, 11.135, 20.002], [8.791, 7.091, 22.704], [8.948, 6.914, 18.2], [3.022, 5.443, 17.915], [4.398, 1.508, 15.749], [1.908, 6.753, 16.881], [3.677, 2.678, 20.126], [8.791, 5.72, 24.176], [8.748, 1.931, 20.7], [1.649, 9.786, 17.832], [5.292, 10.972, 24.176], [0.043, 1.239, 19.832], [6.569, 5.206, 20.073], [3.541, 4.426, 23.804], [9.256, 4.992, 14.453], [5.712, 6.454, 16.416], [7.684, 6.824, 14.883], [0.242, 8.804, 15.309], [7.81, 10.315, 16.621], [9.893, 4.65, 15.754], [0.887, 5.044, 15.89], [5.394, 8.047, 18.124], [8.863, 5.328, 16.812], [2.86, 7.956, 18.207], [1.714, 8.85, 15.836], [5.798, 11.604, 17.659], [3.575, 10.417, 17.587], [1.62, 3.397, 17.555], [5.478, 9.668, 16.188], [4.664, 4.424, 20.234], [4.747, 10.906, 16.738], [10.066, 9.931, 16.059], [-0.148, 7.375, 15.595], [7.039, 6.594, 18.809], [4.553, 4.384, 15.594], [7.971, 9.103, 14.288], [3.37, 6.575, 15.432], [4.749, 5.896, 15.327]]}, "notes_on_the_results": {"known_limit": "Where our DFT code holds a lanthanide's 4f shell in the core, it uses pslibrary's PAW files with an added f projector. That projector was set by agreement with VASP, so a repeat in VASP isn't wholly independent. "}, "run_times": ["melt and quench of 2 cells with the learned potential PET-MAD, 64 runs (168 atoms): 2,090 to 5,038 s each on 4 vCPUs (AMD EPYC, Intel Xeon).", "r²SCAN relaxation in our DFT code, 128 runs (168 atoms): 156 to 801 s each on 16 vCPUs (AMD EPYC, Intel Xeon).", "HSE06 single point in our DFT code, 4 runs (168 atoms): 459 to 855 s each on 16 vCPUs (AMD EPYC, Intel Xeon)."]}